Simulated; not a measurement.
{"formula": "NaNiPdO4", "space_group": "Imma", "property": "relaxed structure and formation energy", "method": {"name": "r²SCAN+U (U = 2.4 eV on Ni)", "program": "dft", "known_error": "On oxides and halides with a U in our tests, it missed measured formation enthalpies by 0.03 eV per atom and volumes by 1% on average. Its competing phases and elements may have used any of our builds. Put on one zero, their energies agreed within 0.13 meV per atom in nine of ten, but about one magnetic run in fifty ended in another state."}, "notes": ["A learned potential took the relaxation's first steps, and DFT finished it. No distortion of lower symmetry was looked for, except any that an order of spins or orbitals brings, so the crystal may be unstable against one.", "The hull is built from a list of measured and predicted phases of these elements, in the same method. Most of those were relaxed by a learned potential and then loosely by DFT, which in a few left the potential's cell as it was.", "The energies of the metals with a U, and of O₂, F₂ and Cl₂, each have a shift that is fitted to measured formation enthalpies.", "A label such as O1 counts that element's sites, in the structure's order.", "The formation energy is relative to bcc Na, Ni's fitted energy, fcc Pd (ferromagnetic in r²SCAN, unlike the real metal; the moments lower that metal by about 10 meV per Pd atom) and O₂'s fitted energy.", "Our list of phases has no other structure of this formula, so none was compared.", "In our tests on oxides, the gap in r²SCAN with a U missed measured ones by 0.5 eV on average, and was about as often too wide as too narrow.", "r²SCAN+U can choose the wrong magnetic order, or give one to a crystal that really has none."], "caution": "Some of these results are doubtful; see the notes after them.", "structure": {"cell": {"a": 5.811, "b": 6.185, "c": 8.839}, "sites": [["Na", "4e", 0, 0.25, 0.6478], ["Ni", "4c", 0.25, 0.25, 0.25], ["Pd", "4a", 0, 0, 0], ["O", "8h", 0, 0.0494, 0.2248], ["O", "8i", 0.2202, 0.25, 0.0108]], "relaxed_in": "r²SCAN+U (U = 2.4 eV on Ni)", "before_relaxation": {"source": "a calculated one from the Alexandria database", "space_group": "Imma", "cell": {"a": 5.98, "b": 6.268, "c": 8.915}, "sites": [["Na", "4e", 0, 0.25, 0.6444], ["Ni", "4c", 0.25, 0.25, 0.25], ["Pd", "4a", 0, 0, 0], ["O", "8h", 0, 0.0482, 0.2253], ["O", "8i", 0.2178, 0.25, 0.0111]]}}, "values": {"formation_energy_eV_per_atom": -1.053, "energy_above_hull_meV_per_atom": 42, "band_gap_eV": 0.35, "gap_is_direct": false, "least_direct_gap_eV": 0.45, "density_g_per_cm3": 5.27, "volume_Å3_per_atom": 11.35, "magnetic_order": "ferromagnetic", "kind_of_order_is_decided_in_this_method": false, "net_moment_μB_per_formula_unit": 1.0, "dimensions_of_bonding": 3, "is_polar": false, "nearest_neighbours_Å": {"Ni–O": 1.92, "Pd–O": 2.01, "Na–O": 2.15}, "neighbours": {"Na": "4 O (2 at 2.15 and 2 at 2.17 Å) [NaO₄ tetrahedron, angles 98 to 117°]", "Ni": "6 O (4 at 1.92 and 2 at 2.12 Å) [NiO₆ octahedron, uneven bonds, angles 80 to 100°]", "Pd": "6 O at 2.01 Å [PdO₆ octahedron, angles 79 to 101°]", "O1": "2 Ni at 1.92 Å, 1 Pd at 2.01 Å and 1 Na at 2.17 Å", "O2": "2 Pd at 2.01 Å, 1 Ni at 2.12 Å and 1 Na at 2.15 Å"}, "shortest_distances_of_other_pairs_Å": {"Ni–Ni": 2.91, "Ni–Pd": 3.06, "Pd–Pd": 3.09, "Na–Na": 3.42, "Na–Pd": 3.48, "Na–Ni": 3.53}, "lowest_mixture_of_other_formulas": [{"formula": "Na2NiPd2O6", "space_group": "C2/m", "share_of_atoms": 0.786, "formation_energy_eV_per_atom": -1.167, "structure_is_from": "Alexandria"}, {"formula": "Ni7O8", "space_group": "Fm-3m", "share_of_atoms": 0.153, "formation_energy_eV_per_atom": -1.166, "structure_is_from": "our own calculations"}, {"formula": "O2", "share_of_atoms": 0.061}], "energy_above_that_mixture_meV_per_atom": 42}, "notes_on_the_results": {"notes": ["Through its 4 O, Na shares corners with 6 Ni and 6 Pd. Through its 6 O, Ni shares edges with 2 Ni and 4 Pd, and corners with 6 Na. Through its 6 O, Pd shares edges with 4 Ni and 2 Pd, and corners with 6 Na.", "The magnetic order is undecided, since the lowest states are too close to rank with confidence.", "The gap depends on the order: in r²SCAN+U and on the same k-points, another state, with opposed spins and no net moment, has a gap that is 0.19 eV wider.", "Occupations of the d shells' natural orbitals, out of 1 for each spin, with U = 2.4 eV on Ni: Ni, majority 1.00 × 2, 0.99 × 2, 0.64 and minority 1.00 × 2, 0.99, 0.32, 0.23.", "The electrons with a U may settle in several states, and this is the lowest that a search found in this cell.", "The band gap is indirect, from Γ to a point near k = (0.49, 0.35, 0.51). Both edges of the gap belong to the majority spin. The least direct gap within one spin lies at the zone-boundary point k = (0.5, 0, 0.5). Here k is in the reciprocal axes of the conventional cell."]}, "run_times": {"relaxation_and_ground_state": ["The learned potential PET-OMat, first guess at the structure, which DFT may not use (14 atoms): 11 s on 4 vCPUs (AMD EPYC).", "r²SCAN+U single point, 14 runs: from 9 s (14 atoms, 72 k-points, light settings) to 53 s (28 atoms, 36 k-points, spin-polarised, light settings) on 4 vCPUs (Intel Xeon), summing to 5.0 min.", "r²SCAN+U single point, 9 runs (spin-polarised): from 6 s (14 atoms, 320 k-points) to 83 s (56 atoms, 32 k-points, light settings) on 16 vCPUs, summing to 4.2 min.", "r²SCAN+U search for the lowest filling of the orbitals, 3 runs (14 atoms, 16 k-points, spin-polarised, light settings): 15 to 53 s each on 4 vCPUs (Intel Xeon), summing to 85 s.", "r²SCAN+U relaxation (14 atoms, 5×5×5 k-mesh, spin-polarised, 8 steps): 18 s on 16 vCPUs (Intel Xeon).", "r²SCAN+U single point with band energies, 3 runs (14 atoms, 320 k-points, spin-polarised): from 5 s (bands at 15 k-points) to 23 s (bands at 154 k-points) on 16 vCPUs, summing to 36 s.", "Together these used 1.8 vCPU-hours."]}}